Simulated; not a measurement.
{"formula": "Pd3Te4", "space_group": "C2/m", "property": "surface energy and work function", "of": {"face": "(0 0 1)", "terminations": ["Pd, with Te at 1.11 Å beneath it as cut", "Te, with Pd at 0.14 Å beneath it as cut"]}, "method": {"name": "r²SCAN on a slab", "program": "dft", "known_error": "In our r²SCAN tests, work functions were 0.2 eV too low on average and up to 0.7 (37 faces of 16 crystals), and five elements' mean surface energies within 21% of measurement; compounds' are untested."}, "notes": ["The surface stress is rough: in our test on one face of a metal, it went from 0.8 to 1.9 N/m with the mesh and the thickness.", "The cut breaks 14.4 Pd–Te (2.75 to 2.80 Å) and 3.6 Pd–Pd (2.93 Å) bonds per nm², for the two new faces together.", "The slab's two sides differ, so its energy and stress are their means, and any pair of numbers is in the order of the terminations.", "The slab is bare and stoichiometric. A learned potential (PET-OMat) chose its cut and starting positions, from which r²SCAN relaxed it, with its middle held. A reconstruction may have been missed, and no other thickness was tried.", "The values leave out spin–orbit coupling."], "caution": "The crystal's structure or ground state is in some doubt; see the notes after the results.", "values": {"mean_surface_energy_J_per_m2": 0.55, "work_function_eV": [4.65, 5.05], "mean_tensile_surface_stress_averaged_over_directions_N_per_m": 1.1, "outer_atoms_move_out_from_slab_middle_A": [{"Pd": -0.53}, {"Te": 0.08}]}, "structure": {"cell": {"a": 13.255, "b": 4.177, "c": 7.005, "beta": 121.46}, "sites": [["Pd", "2a", 0, 0, 0], ["Pd", "4i", 0.259, 0, 0.2745], ["Te", "4i", 0.1178, 0, 0.4598], ["Te", "4i", 0.3651, 0, 0.0241]], "relaxed_in": "r²SCAN", "starting_structure": "a calculated one from the Alexandria database", "slab": {"atoms": 21, "thickness_A": 17.9, "surface_cell": {"a": 4.18, "b": 6.95, "gamma": 107.5}}}, "ground_state": {"method": "r²SCAN", "program": "dft", "energy_above_hull_meV_per_atom": 12, "magnetic_order": "none"}, "notes_on_the_results": {"notes": ["Another cut of this face gives 0.52 J/m², as the mean of its two sides.", "The remaining notes are on the crystal's structure and ground state.", "Learned potentials relaxed some other structures of this formula and put them higher, and DFT didn't calculate them, so one may still be lower."]}, "run_times": {"this_property": ["The learned potential PET-OMat, first guess at the structure, which DFT may not use (7 atoms): 11 s on 4 vCPUs (AMD EPYC).", "The learned potential PET-OMat, screening and relaxations of candidate slabs, 3 runs (at most 112 atoms): from 40 s (1 face) to 4.0 min (16 faces) on 16 vCPUs (AMD EPYC), summing to 5.5 min.", "r²SCAN relaxation in a fixed cell (21 atoms, 54 k-points, cell with vacuum, 5 steps): 28 s on 16 vCPUs (AMD EPYC).", "r²SCAN single point (21 atoms, 104 k-points, cell with vacuum): 4 s on one H100 GPU.", "r²SCAN single point, 2 runs (7 atoms): 67 s (1,144 k-points) and 73 s (1,248 k-points) on 4 vCPUs (Intel Xeon 6975P-C).", "r²SCAN relaxation in a fixed cell, 3 runs (cell with vacuum): from 45 s (21 atoms, 81 k-points, 5 steps) to 3.2 min (42 atoms, 30 k-points, 6 steps) on 16 vCPUs (AMD EPYC), summing to 4.9 min.", "r²SCAN single point, 5 runs: from 27 s (7 atoms, 1,144 k-points) to 3.3 min (42 atoms, 56 k-points, cell with vacuum) on 16 vCPUs, summing to 6.9 min.", "Together these used 4.9 vCPU-hours and 4 s of an H100.", "These runs were for 4 cuts of its faces together."]}}